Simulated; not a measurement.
{"formula": "V6IrGa", "space_group": "Amm2", "property": "relaxed structure and formation energy", "method": {"name": "r²SCAN", "program": "dft", "known_error": "On alloys and other crystals with few anions or none in our tests, it missed measured formation enthalpies by 0.05 eV per atom and volumes by 1.5% on average. Its competing phases and elements may have used any of our builds. Put on one zero, their energies agreed within 0.13 meV per atom in nine of ten, but about one magnetic run in fifty ended in another state."}, "notes": ["A learned potential took the relaxation's first steps, and DFT finished it. No distortion of lower symmetry was looked for, except any that an order of spins or orbitals brings, so the crystal may be unstable against one.", "The values with spin–orbit coupling rest on a further run, with no atom moved. All the others leave it out.", "The hull is built from a list of measured and predicted phases of these elements, in the same method. Most of those were relaxed by a learned potential and then loosely by DFT, which in a few left the potential's cell as it was.", "In our tests the cohesive energies of 22 transition metals missed by 0.4 eV per atom on average, and a compound carries its elements' errors in proportion.", "The states at the Fermi level are averaged over about 0.1 eV.", "A label such as V1 counts that element's sites, in the structure's order.", "The formation energy is relative to bcc V, fcc Ir and α-Ga."], "values": {"formation_energy_eV_per_atom": -0.336, "energy_above_hull_meV_per_atom": 85, "cohesive_energy_eV_per_atom": 5.08, "band_gap_eV": 0.0, "states_at_fermi_level_per_eV_per_atom": 0.37, "unenhanced_sommerfeld_coefficient_mJ_per_K2_per_mol_of_atoms": 0.87, "density_g_per_cm3": 8.82, "volume_Å3_per_atom": 13.36, "magnetic_order": "none", "formation_energy_with_spin_orbit_eV_per_atom": -0.339, "band_gap_with_spin_orbit_eV": 0.0, "states_at_fermi_level_with_spin_orbit_per_eV_per_atom": 0.37, "dimensions_of_bonding": 3, "is_polar": true, "nearest_neighbours_Å": {"V–V": 2.54, "V–Ga": 2.55, "V–Ir": 2.58}, "neighbours": {"V1": "10 V (8 at 2.56 to 2.61 and 2 at 3.05 Å), 2 Ga at 2.91 Å and 2 Ir at 2.98 Å", "V2": "10 V (8 at 2.54 to 2.65 and 2 at 3.05 Å), 2 Ga at 2.98 Å and 2 Ir at 3.00 Å", "V3": "10 V at 2.55 to 3.10 Å, 2 Ir at 2.58 and 2.61 Å and 2 Ga at 2.62 Å", "V4": "10 V at 2.54 to 3.07 Å, 2 Ga at 2.55 and 2.63 Å and 2 Ir at 2.61 Å", "Ir": "12 V (8 at 2.58 to 2.61 and 4 at 2.98 to 3.00 Å) and 2 Ga at 3.03 Å", "Ga": "12 V at 2.55 to 2.98 Å and 2 Ir at 3.03 Å"}, "lowest_mixture_of_other_formulas": [{"formula": "V3Ga", "space_group": "Fm-3m", "share_of_atoms": 0.5, "formation_energy_eV_per_atom": -0.278, "structure_is_from": "our own calculations"}, {"formula": "V3Ir", "space_group": "Pm-3n", "share_of_atoms": 0.5, "formation_energy_eV_per_atom": -0.563, "structure_is_from": "the Materials Project"}], "energy_above_that_mixture_meV_per_atom": 85}, "structure": {"cell": {"a": 4.228, "b": 5.954, "c": 8.491}, "sites": [["V", "2a", 0, 0, 0], ["V", "2b", 0.5, 0, 0.2584], ["V", "4d", 0, 0.2395, 0.2525], ["V", "4e", 0.5, 0.2424, 0.0122], ["Ir", "2a", 0, 0, 0.5094], ["Ga", "2b", 0.5, 0, 0.7645]], "relaxed_in": "r²SCAN", "before_relaxation": {"source": "a calculated one from the Alexandria database", "space_group": "Amm2", "cell": {"a": 4.256, "b": 5.984, "c": 8.543}, "sites": [["V", "2a", 0, 0, 0], ["V", "2b", 0.5, 0, 0.2581], ["V", "4d", 0, 0.2392, 0.2521], ["V", "4e", 0.5, 0.2424, 0.0127], ["Ir", "2a", 0, 0, 0.5077], ["Ga", "2b", 0.5, 0, 0.7649]]}}, "notes_on_the_results": {"notes": ["Another structure of this formula, one from OQMD in space group Pm-3, lies 72 meV per atom below the crystal. That structure has a formation energy of −0.408 eV per atom and 13.4 Å³ per atom, and is listed with 8 atoms in its primitive cell. On its own mesh of k-points, that structure's gap is zero in r²SCAN.", "No lower state came from starting with parallel or opposed spins."]}, "run_times": {"relaxation_and_ground_state": ["The learned potential PET-OMat, first guess at the structure, which DFT may not use (8 atoms): 9 s on 4 vCPUs (AMD EPYC).", "r²SCAN single point, 14 runs (8 atoms): from 16 s (288 k-points, light settings) to 62 s (288 k-points, spin-polarised, light settings) on 4 vCPUs (Intel Xeon), summing to 8.7 min.", "r²SCAN relaxation (8 atoms, 360 k-points, 5 steps): 18 s on 16 vCPUs (Intel Xeon).", "r²SCAN single point with band energies (8 atoms, 420 k-points, bands at 346 k-points): 17 s on 16 vCPUs (Intel Xeon).", "r²SCAN single point with density of states (8 atoms, 216 k-points, 1,728-point k-mesh for the density of states): 13 s on 16 vCPUs (Intel Xeon).", "r²SCAN+SOC single point with density of states (8 atoms, 216 k-points, 1,728-point k-mesh for the density of states): 39 s on 16 vCPUs (Intel Xeon).", "Together these used 59 vCPU-minutes."]}}